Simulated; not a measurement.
{"formula": "AlNbVO6", "space_group": "P4_2nm", "property": "band gap", "method": {"name": "HSE06, without phonons or spin–orbit coupling", "program": "dft", "known_error": "In our tests on seven magnetic oxides of Ti or V, HSE06's gap was 0.9 to 2.2 eV wider than the measured one."}, "notes": ["HSE06's band edges were sought on its k-mesh, at points where the ground state's bands lie at or near their edges, and where its own levels pointed to a narrower gap. So a place that symmetry doesn't fix is usually taken from those bands, and is only rough.", "Excitations within a partly filled d shell can absorb light far below this gap.", "Coordinates of k are in the reciprocal axes of the conventional cell.", "The remaining notes are on the crystal's structure and ground state.", "r²SCAN+U can choose the wrong magnetic order, or give one to a crystal that really has none.", "A U can give moments to a compound with one d electron that really has none, as it does the metal SrVO₃, and VO₂, whose ions really pair."], "structure": {"cell": {"a": 4.53, "c": 8.875}, "sites": [["Al", "2a", 0, 0, 0], ["Nb", "2a", 0, 0, 0.3392], ["V", "2a", 0, 0, 0.6703], ["O", "4c", 0.1903, 0.1903, 0.8354], ["O", "4c", 0.2026, 0.2026, 0.1603], ["O", "4c", 0.2044, 0.2044, 0.4982]], "relaxed_in": "r²SCAN+U (U = 1 eV on V)", "starting_structure": "a calculated one from the Alexandria database"}, "values": {"band_gap_eV": 3.01, "gap_type": "indirect", "valence_top_at": "Γ", "conduction_bottom_at": "near k = (0.2, 0.2, 0)", "least_direct_gap_eV": 3.13, "least_direct_gap_at": "R", "sizes_of_the_largest_moments_within_atomic_spheres_μB": {"V": 0.81}}, "ground_state": {"method": "r²SCAN+U", "program": "dft", "energy_above_hull_meV_per_atom": 36, "band_gap_eV": 1.5, "magnetic_order": "antiferromagnetic"}, "run_times": {"this_property": ["HSE06 single point with band energies (18 atoms, 75 k-points, bands at 7 k-points, spin-polarised): 73 s on 16 vCPUs (AMD EPYC)."]}}